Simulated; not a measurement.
{"formula": "CoSb2O3Cl2", "space_group": "P-1", "property": "orbital make-up of the electronic states", "method": {"name": "r²SCAN+U+rVV10 (U = 2.3 eV on Co), with Löwdin's projections of the states", "program": "our DFT code", "known_error": "In our tests on eleven compounds of Cr to Ni, VASP's U, which acts on other orbitals than our DFT code's, gave the d states 1 to 9 points more of the valence edge, in one made the lowest empty state another band's, and moved the d states' centre up by up to 0.4 eV and the anion's p down by up to 0.6 in the five where those were compared, while another choice of orbitals often changes a share by 10 to 60% of itself."}, "notes": ["Our DFT code projects the states on free atoms' orbitals, made orthogonal by Löwdin's method, and our own script averages over energy, so counts and shares are approximate.", "A shell's centre is the mean energy of the middle 80% of its filled states, over all its element's atoms, and its marks are the means around their 10% and 90% points. Its count includes its share of the bonds, so a formally empty shell has one too.", "What a shell has below the lowest energy that is counted, as in the 2s bands of N, O and F, is left out, so its count can be short.", "Energies are from the valence-band top, and states are counted down to −12 eV, or −17 for Sb 5s. A shell may have gaps between its marks, so its centre is a mean and needn't be a level. Weight in a distant band can pull a mark far out, and the centre too.", "The U lowers the filled states of the shell that it acts on and raises the empty ones, so these figures depend on its size.", "The shares of the highest filled and the lowest empty state are means over any states that are degenerate with them. Those within 0.3 eV can differ, since a flatter band nearby can outweigh that state.", "The rest of the states lies in shells that aren't named, such as most elements' outer s, or in no orbital, as between the atoms. Most metals' empty p shells aren't projected on, so their neighbours' counts and shares take in part of that weight.", "These states are calculated without spin–orbit coupling, which would split Sb 5p.", "The remaining notes are on the crystal's structure and ground state.", "In our tests on oxides, the gap in r²SCAN with a U missed measured ones by 0.5 eV on average, and was about as often too wide as too narrow.", "r²SCAN+U+rVV10 can choose the wrong magnetic order, or give one to a crystal that really has none."], "caution": "The crystal's structure or ground state is in some doubt; see the notes after the results.", "structure": {"cell": {"a": 5.261, "b": 7.364, "c": 7.969, "alpha": 90.9, "beta": 81.94, "gamma": 79.44}, "sites": [["Co", "2i", 0.0201, 0.4836, 0.2885], ["Sb", "2i", 0.3931, 0.7138, 0.9829], ["Sb", "2i", 0.4278, 0.7237, 0.5367], ["O", "2i", 0.2649, 0.4912, 0.4718], ["O", "2i", 0.2733, 0.6517, 0.7662], ["O", "2i", 0.2823, 0.4831, 0.081], ["Cl", "2i", 0.1556, 0.2035, 0.7629], ["Cl", "2i", 0.2564, 0.1371, 0.285]], "relaxed_in": "r²SCAN+U+rVV10 (U = 2.3 eV on Co)", "starting_structure": "a calculated one from the Open Quantum Materials Database"}, "values": {"filled_shells": {"Co 3d": {"electrons_per_atom": 7.2, "centre_eV": -2.72, "lower_mark_eV": -5.2, "upper_mark_eV": -0.6}, "Sb 5s": {"electrons_per_atom": 1.6, "centre_eV": -6.34, "lower_mark_eV": -9.5, "upper_mark_eV": -0.8}, "Sb 5p": {"electrons_per_atom": 1.5, "centre_eV": -3.57, "lower_mark_eV": -5.7, "upper_mark_eV": -0.7}, "O 2p": {"electrons_per_atom": 5.1, "centre_eV": -3.58, "lower_mark_eV": -7.1, "upper_mark_eV": -1.1}, "Cl 3p": {"electrons_per_atom": 5.5, "centre_eV": -2.14, "lower_mark_eV": -4.2, "upper_mark_eV": -0.7}}, "shares_within_0.3_eV_of_the_valence_band_top_percent": {"Co 3d": 30, "Cl 3p": 25, "O 2p": 21, "Sb 5p": 12, "Sb 5s": 11, "the rest": 1}, "shares_within_0.3_eV_of_the_conduction_band_bottom_percent": {"Co 3d": 60, "Sb 5p": 26, "O 2p": 4, "Cl 3p": 3, "the rest": 7}, "shares_of_the_highest_filled_state_percent": {"Cl 3p": 26, "Co 3d": 25, "O 2p": 20, "Sb 5p": 15, "Sb 5s": 12, "the rest": 1}, "shares_of_the_lowest_empty_state_percent": {"Sb 5p": 72, "O 2p": 6, "Co 3d": 3, "Cl 3p": 2, "Sb 5s": 1, "the rest": 16}}, "ground_state": {"method": "r²SCAN+U+rVV10", "program": "our DFT code", "energy_above_hull_meV_per_atom": 0, "magnetic_order": "antiferromagnetic"}, "notes_on_the_results": {"notes": ["The remaining notes are on the crystal's structure and ground state.", "The electrons with a U may settle in several states, and this is the lowest that a search found in this cell."]}, "run_times": {"this_property": ["Our DFT code, r²SCAN+U+rVV10 single point with density of states (32 atoms, 60 k-points, 308-point k-mesh for the density of states, spin-polarised): 4.0 min on 16 vCPUs (AMD EPYC)."]}}